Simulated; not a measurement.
{"formula": "Al2Se3", "space_group": "Cc", "property": "spontaneous polarisation and its reversal", "method": {"name": "r²SCAN, by the Berry phase along a path from a relaxed non-polar structure, at 0 K", "program": "The DFT code, with our own scripts for that structure, the path, the branch and the barrier", "known_error": "In our tests on 22 ferroelectric phases, the polarisation at 0 K was typically 28% from the one measured at finite temperature and usually too high, by half or more in all five with barriers under 5 meV per atom. At worst it was 6.6 times the measured one in SrBi₂Ta₂O₉ and 3.5 times in Sn₂P₂S₆, or 1.9 and 2.3 times other published values, which we took up only after seeing those misses. No measurement tests the barrier or the field."}, "notes": ["The polarisation is the change from the reference, a non-polar structure halfway to the reversed crystal, on the one branch that the Berry phase follows over 7 points of a path from there to the crystal, which are interpolated and not relaxed. It is the charge that this route carries, and one that moves other atoms, or turns whole molecules, can give another size or the opposite sign.", "The components add as vectors along the cell's oblique axes, and so aren't projections.", "The reference was relaxed with its symmetry held, and is given with its own axes, origin and order of sites.", "The shifts of the crystal's sites run from the reference to the crystal, and are measured from the mean of the Se atoms.", "The ideal field comes from the path's steepest slope of the energy against the polarisation, with the whole crystal turning over at once. Real crystals switch at far lower fields, by moving the walls between domains, if they don't break down first.", "The remaining notes are on the crystal's structure and ground state.", "The gap in r²SCAN is typically 20 to 30% too narrow, by our tests."], "caution": "Some of these results are doubtful; see the notes after them.", "structure": {"cell": {"a": 11.823, "b": 6.778, "c": 7.392, "beta": 121.09}, "sites": [["Al", "4a", 0, 0.0658, 0], ["Al", "4a", 0.1589, 0.4036, 0.4878], ["Se", "4a", 0.0291, 0.4141, 0.1034], ["Se", "4a", 0.2021, 0.0885, 0.6276], ["Se", "4a", 0.3628, 0.4111, 0.1151]], "relaxed_in": "r²SCAN", "starting_structure": "a measured one from the Crystallography Open Database"}, "values": {"spontaneous_polarisation_μC_per_cm2": 56.0, "switching_barrier_upper_bound_meV_per_atom": 116, "polar_well_depth_upper_bound_meV_per_atom": 20.8, "ideal_switching_field_upper_bound_MV_per_cm": 49.3, "its_components_along_the_axes_μC_per_cm2": {"a": -29.1, "c": -65.2}, "quanta_between_branches_μC_per_cm2": {"a": 74.7, "c": 46.7}, "shifts_along_the_polarisation_Å": {"Al1": 1.27, "Al2": 0.27, "Se1": 0.29, "Se2": -0.29, "Se3": 0.0}, "reference_band_gap_eV": 2.65, "reference_energy_above_the_crystal_meV_per_atom": 20.8, "reference_structure": {"space_group": "C2/c", "cell": {"a": 11.644, "b": 6.817, "c": 7.363, "beta": 119.77}, "sites": [["Al", "8f", 0.1871, 0.0669, 0.3343], ["Se", "4e", 0, 0.8786, 0.25], ["Se", "8f", 0.1708, 0.4201, 0.283]]}}, "ground_state": {"method": "r²SCAN", "program": "dft", "energy_above_hull_meV_per_atom": 0, "magnetic_order": "none"}, "notes_on_the_results": {"notes": ["The path has a hump, 45% of the way from the crystal to the reference. It may be far smaller or absent on a better path, and another route could be easier. Without the hump, the barrier would be the reference's own height.", "The path has a gap at every point that was calculated."]}, "run_times": {"this_property": ["r²SCAN relaxation (10 atoms, 36 k-points, 12 steps): 54 s on 4 vCPUs (Intel Xeon).", "r²SCAN single point (10 atoms, 144 k-points): 20 s on 4 vCPUs (Intel Xeon).", "r²SCAN single point with band energies, 2 runs (10 atoms, 36 k-points): 9 s (bands at 35 k-points) and 23 s (bands at 76 k-points) on 4 vCPUs (Intel Xeon).", "r²SCAN single point with Berry-phase polarisation, 7 runs (10 atoms, 4×4×4 k-mesh): 21 to 42 s each on 4 vCPUs (Intel Xeon), summing to 4.3 min.", "Together these used 24 vCPU-minutes."]}}